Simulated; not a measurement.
{"formula": "Ca2SnSbN", "space_group": "P4/mmm", "property": "plasma frequency and Fermi velocity", "method": {"name": "r²SCAN", "program": "The DFT code and BoltzTraP2 26.3.1", "known_error": "In our tests on 28 metals, its plasma frequencies missed the measured ones by 13% in the median and were mostly too high, most of all in the magnets Fe and FeSn, at 1.7 and 2.6 times the measured."}, "notes": ["BoltzTraP2 interpolated the bands from 2849 irreducible k-points. The sums over the Fermi surface are at 300 K, without spin–orbit coupling. The plasma frequency is Drude's, unscreened. All electrons are taken to have one mean free path λ, which isn't calculated. Correlations that make electrons heavier are left out."], "values": {"plasma_frequency_eV": 3.83, "rms_fermi_velocity_1e5_m_per_s": 7.65, "resistivity_times_mean_free_path_1e-16_ohm_m2": 26.5, "lowest_plasma_frequency_eV": 3.68, "highest_plasma_frequency_eV": 4.1, "resistivity_times_mean_free_path_along_best_axis_1e-16_ohm_m2": 25.8, "resistivity_times_mean_free_path_along_worst_axis_1e-16_ohm_m2": 26.8}, "structure": {"cell": {"a": 4.916, "c": 4.636}, "sites": [["Ca", "2e", 0, 0.5, 0.5], ["Sn", "1a", 0, 0, 0], ["Sb", "1c", 0.5, 0.5, 0], ["N", "1b", 0, 0, 0.5]], "relaxed_in": "r²SCAN", "starting_structure": "a calculated one from the Alexandria database"}, "ground_state": {"method": "r²SCAN", "program": "dft", "energy_above_hull_meV_per_atom": 123, "magnetic_order": "none"}, "notes_on_the_results": {"notes": ["The plasma frequency is 3.68 eV in the ab plane and 4.10 along c, with a root mean square of 3.83. On their own k-mesh, these sums have 0.21 states per eV and atom at the Fermi level.", "The resistivity times λ is 26.8 × 10⁻¹⁶ Ω m² in the ab plane and 25.8 along c, with a harmonic mean of 26.5."]}, "run_times": {"this_property": ["r²SCAN single point with band energies, 6 runs (5 atoms, 384 k-points): from 6 s (bands at 180 k-points) to 30 s (bands at 320 k-points) on 4 vCPUs, summing to 2.1 min.", "r²SCAN single point with band energies, 3 runs (5 atoms, 384 k-points): from 4 s (bands at 420 k-points) to 20 s (bands at 2,849 k-points) on 16 vCPUs (AMD EPYC), summing to 30 s.", "BoltzTraP2, band interpolation and Boltzmann transport, 5 runs (5 atoms, 3 bands): from 7 s (420 irreducible k-points) to 73 s (2,849 irreducible k-points) on 4 vCPUs (AMD EPYC), summing to 1.8 min.", "Together these used 24 vCPU-minutes."]}}